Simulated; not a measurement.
{"formula": "Ag2HgSiS4", "space_group": "I-42m", "property": "phonon spectrum", "method": {"name": "harmonic phonons by finite displacements in r²SCAN", "program": "The DFT code for the forces and phonopy 4.13 for the interpolation, with our own scripts for the force constants and sums", "known_error": "In our tests of r²SCAN on insulators without moments, the highest optical frequency at Γ, without any longitudinal shift, was typically 1.3% from the measured one (91 crystals) and the entropy at 298 K 1.2% (62), with nine in ten within about 6 and 4%, but one soft polar mode was 30% too low."}, "notes": ["The force constants are from frozen waves at 4 distinct wavevectors, on a superlattice that is at least 11 Å across.", "The LO–TO splitting is from Born charges and ε∞ found by perturbation theory with r²SCAN.", "The optical frequencies at Γ are without the shift of the longitudinal modes.", "The sums over the modes are given whether or not the crystal survives to each temperature, and leave out anharmonicity and thermal expansion.", "An instability between the calculated wavevectors could be missed, as could a weak one to a uniform strain.", "The Debye temperature is that of a Debye spectrum with the same mean frequency, and can lie far from the usual one, which rests on the sound waves.", "The dispersion's lines are in the reciprocal axes of the conventional cell, and run from Γ up to the wave that doubles the primitive cell. A point with * is interpolated, which is least sure for the lowest branches, and can make a real mode imaginary. At ζ = 0 the longitudinal modes have their shift for that direction.", "Wavevectors q are in the reciprocal axes of the conventional cell.", "The values leave out spin–orbit coupling.", "The remaining notes are on the crystal's structure and ground state.", "r²SCAN puts Cu's and Ag's filled d levels too high, so such a compound's gap is typically 0.6 to 1.1 eV too narrow, and can close."], "caution": "The crystal's structure or ground state is in some doubt; see the notes after the results.", "values": {"has_imaginary_modes": false, "highest_frequency_cm-1": 523, "optical_frequencies_at_gamma_cm-1": [23, 23, 47, 50, 63, 63, 134, 134, 146, 227, 227, 228, 260, 260, 272, 273, 275, 385, 469, 469, 504], "highest_longitudinal_frequency_at_gamma_cm-1": 523, "frequencies_at_zone_boundary_cm-1": {"q = (1/2, 0, 1/2)": [21, 28, 34, 37, 42, 57, 65, 66, 89, 156, 156, 174, 188, 217, 230, 248, 264, 270, 273, 287, 381, 481, 491, 503], "q = (0, 0, 1)": [23, 23, 28, 31, 31, 38, 62, 62, 94, 152, 161, 161, 219, 219, 241, 254, 254, 264, 270, 273, 382, 474, 474, 522], "q = (1/2, 1/2, 0)": [24, 29, 31, 33, 38, 53, 54, 70, 84, 166, 170, 180, 189, 214, 220, 225, 248, 282, 284, 285, 386, 480, 488, 520]}, "dispersion_cm-1": {"(ζ, 0, 0)": {"ζ = 0": [0, 0, 0, 23, 26, 47, 50, 63, 63, 134, 146, 158, 227, 228, 228, 260, 265, 272, 273, 275, 385, 469, 504, 504], "ζ = 1/4*": [19, 24, 30, 32, 47, 50, 53, 66, 67, 143, 150, 164, 207, 221, 229, 258, 261, 272, 275, 283, 383, 474, 499, 503], "ζ = 1/2*": [21, 27, 35, 39, 43, 57, 62, 73, 84, 151, 162, 173, 188, 217, 230, 249, 264, 269, 274, 287, 381, 481, 496, 499], "ζ = 3/4*": [23, 26, 34, 35, 37, 45, 63, 69, 91, 148, 165, 169, 206, 223, 227, 253, 261, 266, 269, 281, 381, 477, 485, 511], "ζ = 1": [23, 23, 28, 31, 31, 38, 62, 62, 94, 152, 161, 161, 219, 219, 241, 254, 254, 264, 270, 273, 382, 474, 474, 522]}, "(ζ, ζ, 0)": {"ζ = 0": [0, 0, 0, 23, 26, 47, 50, 63, 63, 134, 146, 158, 227, 228, 228, 260, 265, 272, 273, 275, 385, 469, 504, 504], "ζ = 1/8*": [18, 21, 24, 30, 38, 48, 51, 62, 67, 140, 147, 159, 220, 222, 226, 258, 260, 274, 275, 284, 384, 472, 501, 503], "ζ = 1/4*": [26, 27, 30, 40, 44, 51, 59, 65, 77, 155, 155, 161, 209, 210, 221, 247, 257, 277, 278, 290, 384, 479, 494, 506], "ζ = 3/8*": [26, 27, 31, 39, 42, 53, 56, 70, 83, 164, 166, 171, 196, 212, 216, 233, 253, 281, 282, 288, 385, 485, 485, 514], "ζ = 1/2": [24, 29, 31, 33, 38, 53, 54, 70, 84, 166, 170, 180, 189, 214, 220, 225, 248, 282, 284, 285, 386, 480, 488, 520]}, "(0, 0, ζ)": {"ζ = 0": [0, 0, 0, 23, 23, 49, 50, 63, 63, 134, 134, 159, 227, 227, 228, 260, 260, 272, 273, 279, 385, 469, 469, 523], "ζ = 1/4*": [11, 11, 24, 24, 25, 48, 53, 63, 63, 138, 138, 158, 226, 226, 229, 259, 259, 272, 272, 278, 384, 470, 470, 523], "ζ = 1/2*": [19, 19, 27, 27, 36, 41, 62, 62, 69, 147, 147, 156, 224, 224, 234, 257, 257, 270, 271, 276, 383, 471, 471, 523], "ζ = 3/4*": [22, 22, 30, 30, 32, 38, 62, 62, 87, 153, 156, 156, 220, 220, 238, 255, 255, 266, 270, 274, 382, 473, 473, 523], "ζ = 1": [23, 23, 28, 31, 31, 38, 62, 62, 94, 152, 161, 161, 219, 219, 241, 254, 254, 264, 270, 273, 382, 474, 474, 522]}}, "density_of_states": {"bin_width_cm-1": 40, "percent_of_modes": [19, 16, 3, 5, 9, 12, 15, 5, 0, 4, 0, 3, 10, 0]}, "mean_frequency_cm-1": 198, "mean_frequency_by_element_cm-1": {"Ag": 67, "Hg": 53, "Si": 374, "S": 255}, "debye_temperature_of_the_mean_frequency_K": 379, "widest_gap_cm-1": 91, "branch_groups": [{"branches": 9, "range_cm-1": [0, 94], "kinetic_energy_percent": {"Ag": 59, "Hg": 31}}, {"branches": 3, "range_cm-1": [134, 180], "kinetic_energy_percent": {"S": 62, "Si": 23, "Ag": 11}}, {"branches": 8, "range_cm-1": [188, 290], "kinetic_energy_percent": {"S": 91}}, {"branches": 1, "range_cm-1": [381, 386], "kinetic_energy_percent": {"S": 100}}, {"branches": 3, "range_cm-1": [469, 523], "kinetic_energy_percent": {"Si": 63, "S": 37}}], "zero_point_energy_meV_per_atom": 36.7, "vibrational_free_energy_meV_per_atom": {"50 K": 35, "100 K": 28, "200 K": 5, "298 K": -29, "600 K": -174, "1000 K": -424}, "vibrational_entropy_J_per_K_mol_atoms": {"50 K": 8.5, "100 K": 16.5, "200 K": 28.6, "298 K": 37.2, "600 K": 53.6, "1000 K": 66.1}, "isochoric_heat_capacity_J_per_K_mol_atoms": {"50 K": 9.0, "100 K": 14.5, "200 K": 20.2, "298 K": 22.4, "600 K": 24.2, "1000 K": 24.7}, "isochoric_specific_heat_at_298_K_J_per_g_K": 0.313, "mean_on_site_force_constant_N_per_m": {"Ag": 46, "Hg": 60, "Si": 273, "S": 145}, "rms_displacement_along_one_axis_at_298_K_Å": {"Ag": 0.201, "Hg": 0.177, "Si": 0.101, "S": 0.132}, "rms_displacement_along_one_axis_at_0_K_Å": {"Ag": 0.058, "Hg": 0.048, "Si": 0.049, "S": 0.054}, "rms_displacement_by_axis_at_298_K_Å": {"Ag": {"c": 0.172, "perpendicular to c": 0.213}, "Hg": {"c": 0.204, "perpendicular to c": 0.162}, "Si": {"c": 0.106, "perpendicular to c": 0.099}, "S": {"c": 0.131, "perpendicular to c": 0.133}}}, "structure": {"cell": {"a": 5.567, "c": 11.573}, "sites": [["Ag", "4d", 0, 0.5, 0.25], ["Hg", "2a", 0, 0, 0], ["Si", "2b", 0, 0, 0.5], ["S", "8i", 0.2155, 0.2155, 0.3873]], "relaxed_in": "r²SCAN", "starting_structure": "a calculated one, made by putting other elements into a structure from the Materials Project or the Crystallography Open Database and relaxing it with the learned potential PET-OMat"}, "ground_state": {"method": "r²SCAN", "program": "dft", "energy_above_hull_meV_per_atom": 10, "magnetic_order": "none"}, "notes_on_the_results": {"notes": ["The zone's boundary is listed only where a wave doubles the cell. The softest mode there has 50% of its kinetic energy on Hg and 41% on Ag. Hg moves furthest.", "The remaining notes are on the crystal's structure and ground state.", "The crystal lies 10 meV per atom above another structure of this formula, one built by analogy with a form of Cu₂HgSiS₄, in space group Pmn2_1."]}, "run_times": {"this_property": ["r²SCAN single point (8 atoms, 288 k-points): 17 s on 4 vCPUs (Intel Xeon).", "r²SCAN single point, 34 runs: from 10 s (8 atoms, 288 k-points) to 26 s (16 atoms, 144 k-points) on 16 vCPUs (AMD EPYC), summing to 11 min.", "r²SCAN DFPT permittivity and Born charges with their ground state (8 atoms, 147 k-points, 8×8×8 k-mesh for the density and further k-points of its own for the field's response): 32 s on 16 vCPUs (AMD EPYC).", "phonopy, phonon spectrum and thermal properties from given force constants (8 atoms): 3 s on 4 vCPUs (AMD EPYC).", "phonopy, phonon density of states from given force constants (8 atoms): 2 s on 4 vCPUs (AMD EPYC).", "phonopy, phonon dispersion from given force constants (8 atoms): 2 s on 4 vCPUs (AMD EPYC).", "Together these used 3.1 vCPU-hours."]}}